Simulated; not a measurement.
{"formula": "BaSbP", "space_group": "P2_1/m", "property": "orbital make-up of the electronic states", "method": {"name": "r²SCAN+rVV10, with Löwdin's projections of the states", "program": "our DFT code", "known_error": "In our tests on 61 crystals, our DFT code and VASP agreed within 0.05 eV on a centre and 1 point on a share nine times in ten, but another choice of orbitals often changes a share by 10 to 60% of itself, and typically moves a centre by 0.1 eV, or by 0.3 for an early metal's d and 0.7 for a metal's p."}, "notes": ["Our DFT code projects the states on free atoms' orbitals, made orthogonal by Löwdin's method, and our own script averages over energy, so counts and shares are approximate.", "A shell's centre is the mean energy of the middle 80% of its filled states, over all its element's atoms, and its marks are the means around their 10% and 90% points. Its count includes its share of the bonds, so a formally empty shell has one too.", "Energies are from the Fermi level, and states are counted down to −17 eV. A shell may have gaps between its marks, so its centre is a mean and needn't be a level. Weight in a distant band can pull a mark far out, and the centre too.", "Densities of states are of both spins, and are converged to about 5%, except beside narrow peaks and in dips. Those at the Fermi level are averaged over about 0.1 eV, so beside a steep edge they take in its tail.", "The rest of the states lies in shells that aren't named, such as most elements' outer s, or in no orbital, as between the atoms. Most metals' empty p shells aren't projected on, so their neighbours' counts and shares take in part of that weight.", "The empty d shell of Ba is projected on for the shares, and not for the counts.", "The d shell of Ba is wide enough to take in part of the neighbours' states, so its weight at the Fermi level can be too high.", "These states are calculated without spin–orbit coupling, which would split Ba 5p and Sb 5p."], "structure": {"cell": {"a": 4.502, "b": 4.171, "c": 9.958, "beta": 101.8}, "sites": [["Ba", "2e", 0.0896, 0.25, 0.196], ["Sb", "2e", 0.7136, 0.25, 0.49], ["P", "2e", 0.4766, 0.25, 0.9457]], "relaxed_in": "r²SCAN+rVV10", "starting_structure": "a calculated one, made by putting other elements into a structure from the Materials Project or the Crystallography Open Database and relaxing it with the learned potential PET-OMat"}, "values": {"filled_shells": {"Ba 5p": {"electrons_per_atom": 6.0, "centre_eV": -13.46, "lower_mark_eV": -13.9, "upper_mark_eV": -12.5}, "Sb 5s": {"electrons_per_atom": 1.8, "centre_eV": -8.86, "lower_mark_eV": -11.0, "upper_mark_eV": -4.4}, "Sb 5p": {"electrons_per_atom": 3.7, "centre_eV": -2.3, "lower_mark_eV": -6.7, "upper_mark_eV": -0.6}, "P 3p": {"electrons_per_atom": 4.1, "centre_eV": -3.0, "lower_mark_eV": -8.1, "upper_mark_eV": -0.9}}, "states_at_the_fermi_level_per_eV_per_atom": 0.31, "mean_states_per_eV_per_atom_in_ranges_from_the_fermi_level": {"−1.5 to 0 eV": 0.6, "−0.3 to 0 eV": 0.29, "0 to 0.3 eV": 0.31, "0 to 1.5 eV": 0.26}, "shares_at_the_fermi_level_percent": {"Sb 5p": 40, "P 3p": 27, "Ba 5d": 21, "Sb 5s": 4, "the rest": 7}, "states_at_the_fermi_level_per_eV_per_atom_of_its_element": {"Ba 5d": 0.2, "Sb 5s": 0.036, "Sb 5p": 0.37, "P 3p": 0.25}}, "ground_state": {"method": "r²SCAN+rVV10", "program": "our DFT code", "energy_above_hull_meV_per_atom": 37, "magnetic_order": "none"}, "notes_on_the_results": {"notes": ["Within 1.5 eV of the Fermi level the density of states, per eV and atom and averaged over about 0.1 eV, is highest (0.86) at −1.20 eV. Within 1.5 eV of the Fermi level it is lowest (0.15) at +0.65 eV."]}, "run_times": {"this_property": ["Our DFT code, r²SCAN+rVV10 single point with density of states, 2 runs (6 atoms, 288 k-points, 1,680-point k-mesh for the density of states): 26 to 28 s each on 16 vCPUs (AMD EPYC).", "Of these, the runs added for the analysis of the shells (methods run: r²SCAN+rVV10) used 6.9 vCPU-minutes.", "Of these, the runs added for the analysis of the Fermi level (methods run: r²SCAN+rVV10) used 7.5 vCPU-minutes.", "A calculation may also rest on runs that weren't added for it."]}}